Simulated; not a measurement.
{"formula": "PbS", "space_group": "Fm-3m", "property": "relaxed structure and ground state", "method": {"name": "r²SCAN-L", "program": "VASP 6.6.1", "in_general": "The crystal is relaxed with density functional theory in VASP, a plane-wave PAW code, using r²SCAN-L, a meta-GGA functional that takes the density's Laplacian in place of the orbitals' kinetic energy, with spin. DFT starts from a learned potential's guess (PET-MAD or PET-OMat) where that lies near the starting structure, and from the starting structure too where the guess goes far. A few collinear magnetic orders are tried wherever a moment survives, and the relaxation keeps the starting symmetry unless such an order lowers it. All this is at 0 K, for perfectly ordered crystals, without zero-point energy, spin–orbit coupling, a Hubbard U or long-range dispersion forces. VASP gives the energies, forces and stresses, and our own optimiser moves the atoms and the cell, with the stress corrected for the finite cutoff. With moments it converges badly in VASP at these settings. In our tests on 16 small magnets a tenth of its runs failed, and only four crystals had a result after four or more hours on 16 CPUs. Four elements that it doesn't take here converged in it to energies that seem too low by over 0.1 eV per atom, and a compound could do the same.", "caveats": ["Spin–orbit coupling, which is left out, may narrow or close this gap. In our tests on 186 insulators with lead, pooled over methods from PBE and r²SCAN to hybrids and G₀W₀, it took 0.3 eV off the gap in the median, and up to 1.4.", "In our tests this functional took one or more elements, which it isn't run on, to energies that seem too low by over 0.1 eV per atom. A compound could do the same."]}, "values": {"volume_Å3_per_atom": 26.83, "density_g_per_cm3": 7.4, "formation_energy_eV_per_atom": -0.686, "band_gap_eV": 0.72, "least_direct_gap_eV": 0.72, "magnetic_order": "none"}, "structure": {"cell": {"a": 5.987}, "sites": [["Pb", "4a", 0, 0, 0], ["S", "4b", 0.5, 0.5, 0.5]], "relaxed_in": "r²SCAN-L", "starting_structure": "a measured one from the Crystallography Open Database", "before_relaxation": {"space_group": "Fm-3m", "cell": {"a": 5.93}, "sites": [["Pb", "4a", 0, 0, 0], ["S", "4b", 0.5, 0.5, 0.5]]}}, "measured": ["Measured at 250 K: a = 5.930 Å (Noda et al., Acta Crystallographica C, 1987; COD 9013402). The relaxed volume is 2.9% larger."], "notes_on_the_results": {"notes": ["Relaxed PbS: space group Fm-3m, 2 atoms in the primitive cell, 26.83 Å³ per atom, 7.40 g/cm³", "Neighbours: Pb has 6 S at 2.99 Å [PbS₆ octahedron]. S has 6 Pb at 2.99 Å.", "Formation energy: −0.686 eV per atom, from fcc Pb (space group Fm-3m) and orthorhombic S₈ (space group Fddd).", "Magnetism: no moments survive from a start with parallel spins.", "Band gap (r²SCAN-L): 0.72 eV, direct, at L. Spin–orbit coupling, which is left out, may narrow or close this gap. In our tests on 186 insulators with lead, pooled over methods from PBE and r²SCAN to hybrids and G₀W₀, it took 0.3 eV off the gap in the median, and up to 1.4."]}, "run_times": {"this_calculation": ["VASP, r²SCAN-L single point (2 atoms, 5×5×5 k-mesh, spin-polarised, light settings): 21 s on 4 vCPUs (Intel Xeon).", "The learned potential PET-OMat, finite-difference Hessian to precondition DFT's relaxation, 2 runs (2 atoms): 7 to 9 s each on 4 vCPUs (AMD EPYC).", "VASP, r²SCAN-L relaxation, 2 runs (2 atoms, 3 steps): 65 s (5×5×5 k-mesh) and 81 s (7×7×7 k-mesh) on 4 vCPUs (Intel Xeon).", "VASP, r²SCAN-L single point with band energies (2 atoms, 6×6×6 k-mesh, bands at 49 k-points): 58 s on 4 vCPUs (Intel Xeon).", "Together these used 16 vCPU-minutes."]}}